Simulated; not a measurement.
{"formula": "Y2CoIrGa4", "space_group": "Amm2", "property": "Bader charges", "method": {"name": "r²SCAN, with Bader's analysis of the density", "program": "our DFT code", "known_error": "In our tests on over 100 crystals, our DFT code's and VASP's mean charges of an element differed by 0.01 e in the median, and by about 0.3 e at most, in perchlorates, where our DFT code's match a calculation with all the electrons."}, "notes": ["Sites are numbered by element in the order of the structure's list, and are given only where an element's atoms differ by 0.05 e or more.", "A Bader charge is not an oxidation state: in a salt it's usually smaller, and in an alloy it also counts how the atoms share the space.", "Our own script averages the atoms' charges, and gives any maximum of the density on a bond between two like atoms of a non-metal or metalloid to those atoms.", "Electrons between the atoms, as in an electride, count as an atom's unless the density has a maximum there.", "The values leave out spin–orbit coupling.", "The remaining notes are on the crystal's structure and ground state.", "r²SCAN puts the magnetic metals Cr, Fe and Co too low in energy beside many of their compounds, so one that has been made can seem unstable, most of all where that element is among its competing phases.", "r²SCAN can give a metal moments that are too large, or that the real one lacks, and can choose the wrong order."], "structure": {"cell": {"a": 6.716, "b": 4.174, "c": 10.171}, "sites": [["Y", "2a", 0, 0, 0], ["Y", "2b", 0.5, 0, 0.1504], ["Co", "2a", 0, 0, 0.2854], ["Ir", "2b", 0.5, 0, 0.8679], ["Ga", "4c", 0.188, 0, 0.7172], ["Ga", "4c", 0.2975, 0, 0.4298]], "relaxed_in": "r²SCAN", "starting_structure": "a calculated one from the Open Quantum Materials Database"}, "values": {"mean_charges_e": {"Y": 1.68, "Co": -0.75, "Ir": -1.71, "Ga": -0.23}, "charges_of_unlike_sites_e": {"Y1": 1.65, "Y2": 1.72, "Ga1": -0.34, "Ga2": -0.11}, "mean_basin_volumes_Å3": {"Y": 15.3, "Co": 16.5, "Ir": 24.2, "Ga": 17.8}}, "ground_state": {"method": "r²SCAN", "program": "our DFT code", "energy_above_hull_meV_per_atom": 54, "magnetic_order": "antiferromagnetic"}, "notes_on_the_results": {"notes": ["The remaining notes are on the crystal's structure and ground state.", "Against the structure on which the magnetic orders were first compared, the lowest one's relaxation shifts atoms by up to 0.06 Å."]}, "run_times": {"this_property": ["Our DFT code, r²SCAN single point with Bader charges (16 atoms, 378 k-points, spin-polarised): 1.8 min on 16 vCPUs (AMD EPYC)."]}}